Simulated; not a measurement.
{"formula": "RbBrCl3", "space_group": "P1", "property": "refractive index and optical absorption", "method": {"name": "r²SCAN+rVV10 by independent particles, moved to HSE06's gap, without excitons, local fields, phonons or spin–orbit coupling", "program": "dft", "known_error": "In our tests on 54 crystals with direct gaps over 1.2 eV, it missed the refractive index measured below the gap by 3% on average, while Abbe numbers were about a quarter too high, and absorption near the edge was often only half the measured."}, "notes": ["Local fields, which are strong in a molecule or a molecular ion, would lower the index most along its bonds, and can halve the birefringence.", "The onsets share the error of HSE06's gap. In our tests on 150 semiconductors to which it gave 1 to 4 eV, HSE06 missed the measured gap by 0.3 eV on average, and was up to about 1 eV too narrow in ionic ones.", "Coordinates of k are in the reciprocal axes of the conventional cell.", "The remaining notes are on the crystal's structure and ground state.", "The gap of a halide in r²SCAN+rVV10 is typically 25 to 35% too narrow, by our tests."], "values": {"refractive_index_at_long_wavelengths": 1.94, "electronic_permittivity": 3.77, "refractive_index_at_589_nm": 2.05, "refractive_index_at_589_nm_by_polarisation": {"at 39° from c": 1.59, "at 51° from b": 2.02, "at 49° from b": 2.44}, "birefringence_at_long_wavelengths": 0.703, "birefringence_at_589_nm": 0.853, "abbe_number": 11, "onset_of_direct_absorption_at_1_per_μm_eV": 3.74, "onset_above_band_gap_eV": 0.21, "onset_of_direct_absorption_at_10_per_μm_eV": 3.84, "direct_absorption_at_589_nm_per_μm": 0, "efficiency_of_an_ideal_solar_cell_0.5_μm_thick_by_direct_absorption_percent": 0.5}, "structure": {"cell": {"a": 5.274, "b": 6.99, "c": 8.746, "alpha": 83.13, "beta": 91.97, "gamma": 78.43}, "sites": [["Rb", "1a", 0, 0, 0], ["Rb", "1a", 0.4855, 0.3805, 0.4822], ["Br", "1a", 0.036, 0.4847, 0.1582], ["Br", "1a", 0.7233, 0.6729, 0.7485], ["Cl", "1a", 0.0111, 0.857, 0.524], ["Cl", "1a", 0.2141, 1.0038, 0.3666], ["Cl", "1a", 0.4417, 0.2371, 0.1368], ["Cl", "1a", 0.4842, 0.9934, 0.7722], ["Cl", "1a", 0.6558, 0.7075, 0.1935], ["Cl", "1a", 0.9907, 0.3568, 0.713]], "relaxed_in": "r²SCAN+rVV10", "starting_structure": "a calculated one from the Open Quantum Materials Database"}, "ground_state": {"method": "r²SCAN+rVV10", "program": "dft", "energy_above_hull_meV_per_atom": 14, "magnetic_order": "none"}, "notes_on_the_results": {"notes": ["Every transition is moved up by 0.98 eV, which makes the least direct gap 3.60 eV, as in HSE06. The band gap in HSE06 is 3.53 eV, and without phonons nothing is absorbed between the two.", "The transition across r²SCAN+rVV10's least direct gap, at the zone-boundary point k = (0.5, 0, 0), is weak: its Kane energy 2|p|²/m is 0.03 eV, as a mean over polarisations. The first transition at that point whose mean Kane energy is 1 eV or more lies 0.41 eV higher.", "Some polarisation reaches 1 per μm at 3.72 eV, and at 4.11 eV all of them do, a spread of 0.39 eV. The first polarisation lies at 34° from b and the last at 40° from c, 84° apart.", "Up to 11 eV, the mean ε₂, smoothed by 0.1 eV, has peaks of 7.7 at 4.3 eV, 1.5 at 6.3 eV and 2.7 at 9.3 eV."]}, "run_times": {"this_property": ["HSE06 single point with band energies (10 atoms, 40 k-points, bands at 6 k-points): 22 s on 16 vCPUs (AMD EPYC).", "r²SCAN+rVV10 single point with independent-particle optics (10 atoms, 60 k-points, 30-point k-mesh for the optics, 92 bands, k·p interpolation between the k-points): 59 s on 4 vCPUs (Intel Xeon).", "r²SCAN+rVV10 single point with independent-particle optics (10 atoms, 60 k-points, 1 k-point for the optics, 23 empty bands): 54 s on 4 vCPUs (Intel Xeon).", "Together these used 13 vCPU-minutes."]}}